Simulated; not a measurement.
{"reaction": "SeH(iBu) → SeH2 + Me2C=CH2", "what": "β-Hydride elimination from iBu in hydrido(isobutyl)selenium, in the gas", "ligands": {"iBu": "isobutyl"}, "about": "Each species is calculated as one uncharged molecule in vacuum, in its lowest form found, whatever its form in a real solid, liquid or vapour. Molecules are chosen to fill series, and some have never been made.", "series": ["β-Hydride elimination from iBu in MH(iBu), in the gas", "β-Hydride elimination from X in SeHX, in the gas"], "method": {"program": "Our DFT code, in Gaussian basis sets, with all electrons and scalar relativity (X2C).", "structures": "Shapes, conformers and spins were searched with the learned potential OrbMol-v2. The lowest few of each spin were then relaxed in PBE0-D3(BJ), which also gave the harmonic vibrations. That used x2c-TZVPPall on C and H, and the energies' basis on other atoms.", "energies": "Single points on those structures, each with a search for lower electronic states, in x2c-TZVPPall (quadruple zeta from K on) with added diffuse functions, and with no counterpoise correction. Open shells are unrestricted, and so is a singlet where that lowers it. Each species has the spin that is lowest in ωB97M-V, which is the main method. ωB97M(2) is a double hybrid.", "CCSD(T)": "On restricted Hartree–Fock orbitals, in x2c-TZVPPall, plus MP2's change on going to x2c-QZVPPall with added diffuse functions. Hf to Hg instead have cc-pwCVTZ-PP and cc-pwCVQZ-PP, with core potentials. The valence is correlated, with any shells just under it, and the rest is frozen. It isn't extrapolated to a complete basis.", "ωB97M-V in PySCF": "A repeat in a second code, PySCF, on the same structures, in def2-TZVPPD, which has core potentials beyond Kr and otherwise no relativity.", "thermal_terms": "An ideal gas at 1 bar, of rigid rotors with PBE0-D3(BJ)'s unscaled harmonic vibrations. The entropy of modes under about 100 cm⁻¹ is damped by Grimme's formula. Only one conformer counts, so entropies and free energies of floppy molecules are rough. All the methods share these terms, and the spin–orbit shift.", "charges_and_bond_orders": "Intrinsic charges and spin populations come from our DFT code's own form of intrinsic atomic orbitals, and bond orders are Wiberg–Mayer indices in similar orbitals.", "spin_orbit_coupling": "Only degenerate radicals' first-order lowering is counted, from their PBE0 orbitals, or for a free atom from our DFT code's built-in PBE atom."}, "check_against_measurements": "This kind of step is unchecked, as the check had no such case. On 16 measured enthalpies of reductive elimination (of H2, CH4, SiH4 or a halogen, mostly from groups 13 and 14), ωB97M-V is off by a mean of 11 kJ/mol (3.7%), and passes the marks that were set beforehand.", "check_of_the_search": "Of 139 random reactions that were searched again, with 2.5 times the effort and other random starts, 0 of 263 species and 2 of 32 saddles came out over 4 kJ/mol lower. The largest fall in a barrier was 41 kJ/mol (13%). The reaction enthalpies moved by a mean of 0.1 kJ/mol (0.04%). That leaves out 1 whose repeat hadn't ended.", "products_less_reactants": {"enthalpy_at_298_K_kJ_per_mol": {"ωB97M-V": 66.0, "PBE0-D3(BJ)": 76.3, "r²SCAN-D4": 66.4, "ωB97M(2)": 69.9, "CCSD(T)": 67.0, "ωB97M-V in PySCF": 67.4}, "agreement": "The 6 values agree on its sign. They span 10 kJ/mol, or 16% of ωB97M-V's.", "its_parts_kJ_per_mol": {"ωB97M-V electronic energy": 83.9, "spin–orbit shift": 0.0, "PBE0-D3(BJ) zero-point energy": -22.3, "heating to 298 K": 4.3}, "PBE0-D3(BJ)_entropy_at_298_K_J_per_mol_K": 147, "ωB97M-V_Gibbs_energy_at_1_bar_kJ_per_mol": {"298 K": 22, "500 K": -8, "700 K": -39}, "D3(BJ)_dispersion's_part_of_PBE0's_value_kJ_per_mol": 10.3}, "barrier": {"path": "One step, in the reactant's spin, in which a hydrogen moves from the ligand's β carbon to the centre, through a four-membered ring. No other mechanism was searched, and one may be faster.", "search": "It's the lowest found in 16 tries with the learned potential OrbMol-v2, refined in PBE0-D3(BJ). It was followed downhill to both sides in PBE0-D3(BJ) too.", "check_against_measurements": "This reaction counts as unchecked, as the check had too few cases like it. A check on 9 measured activation energies (of β-hydride elimination from alkyls of B, Al and Ga, and of the decay of SiH4, Si2H6 and GeH4) missed its marks, as only 5 gave a saddle in PBE0. With ωB97M-V added for such saddles, 9 of the same cases give one, and ωB97M-V is off by a mean of 10 kJ/mol (6.3%), and most on Si2H6, whose saddle lies under its products. Its changes between like molecules are 83% off, and too few are clear for a verdict.", "from_the_separate_reactants_to_the_saddle_without_tunnelling": {"enthalpy_at_298_K_kJ_per_mol": {"ωB97M-V": 272.7, "PBE0-D3(BJ)": 253.0, "r²SCAN-D4": 237.5, "ωB97M(2)": 274.7, "CCSD(T)": 268.2, "ωB97M-V in PySCF": 273.8}, "agreement": "The 6 values agree on its sign. They span 37 kJ/mol, or 14% of ωB97M-V's.", "its_parts_kJ_per_mol": {"ωB97M-V electronic energy": 294.4, "spin–orbit shift": 0.0, "PBE0-D3(BJ) zero-point energy": -23.7, "heating to 298 K": 2.0}, "PBE0-D3(BJ)_entropy_at_298_K_J_per_mol_K": 15, "ωB97M-V_Gibbs_energy_at_1_bar_kJ_per_mol": {"298 K": 268, "500 K": 265, "700 K": 262}, "D3(BJ)_dispersion's_part_of_PBE0's_value_kJ_per_mol": 0.1}, "saddle_in_PBE0-D3(BJ)": {"imaginary_wavenumber_cm⁻¹": 1612, "breaking": [{"bond": "C–H", "length_Å": 1.277, "order": 0.47}, {"bond": "Se–C", "length_Å": 2.784, "order": 0.46}], "forming": [{"bond": "Se–H", "length_Å": 1.991, "order": 0.32}], "moving_hydrogen's_intrinsic_charge_e": 0.24, "centre's_intrinsic_charge_e": -0.46, "atoms_Å": "Se 0.000 0.000 0.000; H -0.214 0.627 -1.309; C -3.557 -0.618 -1.735; C -2.760 -1.388 -0.714; C -3.509 -1.908 0.487; C -1.573 -2.016 -1.103; H -4.286 -1.267 -2.229; H -4.108 0.196 -1.263; H -2.913 -0.189 -2.504; H -1.889 -0.579 -0.246; H -4.077 -1.107 0.963; H -4.217 -2.688 0.195; H -2.829 -2.327 1.229; H -1.118 -1.833 -2.067; H -1.080 -2.740 -0.468"}}, "rates": {"method": "Transition-state theory for this one path, with no tunnelling or recrossing. It's capped where the step or its reverse would outrun the collisions of hard spheres 5 Å across. It's the forward rate alone, in the high-pressure limit, so a small molecule at a reactor's pressure can be far slower, and a surface far faster. The rates aren't checked against measurements, and an error of 10 kJ/mol changes one 8-fold at 300 °C. The methods share their entropies, whose error can be tenfold too, and isn't in the spread.", "200 °C": {"log10_of_the_rate_per_s": {"ωB97M-V": -16.3, "PBE0-D3(BJ)": -14.2, "r²SCAN-D4": -12.4, "ωB97M(2)": -16.5, "CCSD(T)": -15.8}, "spread_across_methods_in_powers_of_ten": 4.1, "in_ωB97M-V": {"set_by": "the saddle", "ΔH_kJ_per_mol": 274, "log10_of_the_prefactor_of_exp(−ΔH/RT)_per_s": 13.9}}, "300 °C": {"log10_of_the_rate_per_s": {"ωB97M-V": -11.0, "PBE0-D3(BJ)": -9.2, "r²SCAN-D4": -7.8, "ωB97M(2)": -11.2, "CCSD(T)": -10.6}, "spread_across_methods_in_powers_of_ten": 3.4, "in_ωB97M-V": {"set_by": "the saddle", "ΔH_kJ_per_mol": 275, "log10_of_the_prefactor_of_exp(−ΔH/RT)_per_s": 14.0}}, "400 °C": {"log10_of_the_rate_per_s": {"ωB97M-V": -7.2, "PBE0-D3(BJ)": -5.7, "r²SCAN-D4": -4.5, "ωB97M(2)": -7.3, "CCSD(T)": -6.8}, "spread_across_methods_in_powers_of_ten": 2.9, "in_ωB97M-V": {"set_by": "the saddle", "ΔH_kJ_per_mol": 275, "log10_of_the_prefactor_of_exp(−ΔH/RT)_per_s": 14.1}}}, "species": [{"species": "SeH(iBu)", "name": "hydrido(isobutyl)selenium", "formula": "C4H10Se", "spin": "singlet", "starts_relaxed": {"by the learned potential": 32, "by DFT, until clearly higher": 3}, "in_PBE0-D3(BJ)": {"bonds_to_the_centre": [{"ligand": "H", "count": 1, "distances_Å": {"Se–H": 1.466}, "bond_order": 0.98, "relaxed_force_constant_N_per_m": 344, "ligand's_intrinsic_charge_e": 0.06}, {"ligand": "iBu", "count": 1, "distances_Å": {"Se–C": 1.957}, "bond_order": 1.0, "relaxed_force_constant_N_per_m": 242, "ligand's_intrinsic_charge_e": -0.03}], "angles_degrees": {"C–Se–H": [95]}, "centre's_charge_e": {"intrinsic": -0.04, "Bader": 0.15}, "dipole_moment_D": 1.55, "highest_filled_level_eV": -6.44, "orbital_gap_eV": 6.08, "zero_point_energy_kJ_per_mol": 341.2, "entropy_at_298_K_J_per_mol_K": 361, "strongest_harmonic_infrared_bands_[cm⁻¹,km/mol]": [[3036, 26], [3041, 29], [3112, 48], [3120, 29], [3133, 28]], "atoms_Å": "Se 0.000 0.000 0.000; H 0.201 1.443 -0.170; C -3.819 0.587 -1.875; C -2.794 0.592 -0.747; C -3.362 -0.053 0.506; C -1.525 -0.098 -1.222; H -4.090 -0.438 -2.146; H -4.733 1.101 -1.573; H -3.434 1.080 -2.770; H -2.543 1.633 -0.518; H -4.253 0.478 0.847; H -3.649 -1.090 0.306; H -2.632 -0.054 1.316; H -1.195 0.296 -2.183; H -1.693 -1.171 -1.349"}}, {"species": "SeH2", "name": "selenium dihydride", "formula": "H2Se", "spin": "singlet", "starts_relaxed": {"by the learned potential": 8, "by DFT, until clearly higher": 3}, "in_PBE0-D3(BJ)": {"bonds_to_the_centre": [{"ligand": "H", "count": 2, "distances_Å": {"Se–H": 1.464}, "bond_order": 0.99, "relaxed_force_constant_N_per_m": 351, "ligand's_intrinsic_charge_e": 0.09}], "angles_degrees": {"H–Se–H": [91]}, "centre's_charge_e": {"intrinsic": -0.17, "Bader": 0.18}, "dipole_moment_D": 0.64, "highest_filled_level_eV": -7.11, "orbital_gap_eV": 6.62, "zero_point_energy_kJ_per_mol": 35.6, "entropy_at_298_K_J_per_mol_K": 219, "strongest_harmonic_infrared_bands_[cm⁻¹,km/mol]": [[1059, 2], [2441, 8], [2455, 7]], "atoms_Å": "Se 0.000 0.000 0.000; H -1.178 -0.353 -0.796; H -0.634 1.249 0.429"}}, {"species": "Me2C=CH2", "name": "isobutene", "formula": "C4H8", "smiles": "C=C(C)C", "spin": "singlet"}], "run_times": ["search over shapes, conformers and spins, with the learned potential OrbMol-v2, 3 runs (3 to 15 atoms): 10 to 71 s each on 4 vCPUs (Intel Xeon).", "PBE0-D3(BJ) relaxations and vibrations, in our DFT code, 3 runs (3 to 15 atoms): 16 to 206 s each on 4 vCPUs (AMD EPYC).", "single points in four functionals, with PBE0's charges and bond orders, in our DFT code, 4 runs (3 to 15 atoms): 9 to 260 s each on 4 vCPUs (AMD EPYC).", "CCSD(T) in a triple-zeta basis, and MP2 in a quadruple-zeta one, in our DFT code, 2 runs (15 atoms): 72 to 85 s each on 16 vCPUs (AMD EPYC).", "CCSD(T) in a triple-zeta basis, and MP2 in a quadruple-zeta one, in our DFT code (3 atoms): 4 s on 4 vCPUs (AMD EPYC).", "CCSD(T) in a triple-zeta basis, and MP2 in a quadruple-zeta one, in our DFT code (12 atoms): 16 s on 8 vCPUs (AMD EPYC).", "search for the saddle point, with the learned potential OrbMol-v2 (15 atoms): 268 s on 4 vCPUs (AMD EPYC).", "PBE0-D3(BJ) saddle search and vibrations, in our DFT code (15 atoms): 311 s on 4 vCPUs (AMD EPYC)."]}